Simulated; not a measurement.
{"material": "amorphous Si₅₃B₂₆C₁₄N₇ at 2.042 g/cm³", "family": "covalent amorphous films", "design": {"base": "Si", "second": "B", "second_percent": 26, "third": "N", "third_percent": 7, "fourth": "C", "fourth_percent": 14, "packing": 82}, "nominal_atomic_percent": {"B": 26.0, "C": 14.0, "N": 7.0, "Si": 53.0}, "method": "One cell of this glass, which learned potentials quenched from the melt and DFT then relaxed. One cell's values scatter about the glass's. Springs hindered gas molecules from forming while it was hot, and where there is Si they also hinder any O from bonding to C or H. The density is an input. So fast a quench leaves far more dangling bonds than a real film has, and the composition may really crystallise or unmix. VASP then calculated the cells in r²SCAN+rVV10 at one k-point, without spin. A cell counts as relaxed if no force is over 0.15 eV/Å. A learned potential proposes how the ions follow a strain or a field, and directions in which it slides are pinned. That can leave one cell's modulus a fifth too high. The moduli are Voigt's averages, an upper bound. Neighbours are counted within 0.4 Å of the sum of their covalent radii but not across four-membered rings, and their means are over the atoms other than hydrogen. The mean bond length averages each kind of bond's median, and leaves out bonds to hydrogen. The formation energy is from the elements' crystals and molecules, whose runs had their own cutoff and k-meshes, with no correction. The electrons' responses are plain r²SCAN's. The spectrum is of independent electrons on a finer mesh, with the empty bands raised by HSE06's shift. The index is at 633 nm, from ε∞ in a finite field, with that spectrum's dispersion. A defect's absorption can pull a cell's index below √ε∞.", "check_against_measurements": {"summary": "Against measurements on deposited films, at their measured densities, this method's mean error, and its root-mean-square error in a change, were: Young's modulus 15% high and 31% (9 cases, and 4 with no value); index 31% high and 76% (10 cases, and 7 with no value); dielectric constant κ 4% low and 23% (13 cases, and 1 with no value). Over amorphous materials of all sorts, they were 1% high and 2% for 50 bond lengths, and 1% high and 13% for 53 coordination numbers. The index did no better than predicting no change. No formation energy or thermal conductivity was compared.", "properties": {"Young's modulus": {"bar": "missed, with an error in a change of 31%, against a bar of 22% and 143% for predicting no change", "least_change_taken_as_resolved": "37%"}, "dielectric constant κ": {"bar": "missed, with an error in a change of 23%, against a bar of 15% and 40% for predicting no change", "least_change_taken_as_resolved": "27%"}, "mean bond length": {"bar": "missed, with an error in a change of 2.7% among films, against a bar of 2% and 22% for predicting no change", "least_change_taken_as_resolved": "4%"}, "mean coordination number": {"bar": "missed, with an error in a change of 13% (15% among films), against a bar of 10% and 69% for predicting no change", "least_change_taken_as_resolved": "17%"}}, "failed": {"refractive index": "an error in a change of 76%, against a bar of 3.5% and 18% for predicting no change"}}, "atoms_in_the_cell": {"B": 25, "C": 14, "N": 7, "Si": 52}, "density_g_per_cm3": 2.042, "youngs_modulus_gpa": 116.188, "mean_coordination": 3.857, "mean_bond_length_angstrom": 2.033, "formation_energy_ev_per_atom": 0.253, "pressure_gpa": -6.743, "bulk_modulus_gpa": 56.481, "shear_modulus_gpa": 50.204, "failures": [], "structure_from_the_learned_potential": {"cubic_cell_side_angstrom": 11.754, "positions_angstrom": {"B": [[0.159, 7.695, 11.697], [9.88, 4.902, 6.557], [7.851, 2.952, 6.277], [3.934, 2.678, 5.781], [9.926, 7.332, 9.235], [3.342, 3.258, 7.241], [6.135, 3.133, 6.913], [8.717, 6.148, 6.522], [2.921, 10.525, 7.162], [0.648, 6.955, 9.008], [5.188, 4.842, 7.617], [5.277, 7.794, 6.623], [6.77, 1.675, 7.639], [6.045, 6.273, 7.089], [3.682, 6.101, 5.154], [1.665, 3.072, 7.288], [1.321, 2.26, 5.839], [6.231, 2.885, 4.477], [2.589, 3.835, 5.856], [2.69, 1.781, 5.001], [2.91, 1.613, 6.92], [9.073, 3.468, 7.418], [7.334, 4.293, 7.382], [0.212, 3.566, 6.062], [8.558, 1.712, 7.338]], "C": [[1.13, 7.716, 10.28], [3.23, 0.272, 7.712], [10.996, 6.232, 9.126], [1.061, 3.762, 8.631], [0.371, 10.272, 1.777], [1.674, 6.612, 7.802], [2.732, 9.709, 11.584], [11.422, 4.961, 6.311], [1.029, 7.569, 4.782], [1.021, 7.331, 1.34], [3.023, 9.382, 8.315], [0.686, 10.741, 9.182], [3.833, 7.531, 5.838], [3.268, 9.071, 2.875]], "N": [[3.938, 4.34, 8.083], [2.525, 5.229, 5.471], [5.364, 2.922, 5.617], [11.693, 2.423, 5.344], [7.645, 3.075, 4.795], [7.424, 5.753, 7.01], [2.657, 10.206, 5.754]], "Si": [[4.875, 9.279, 8.831], [2.714, 6.612, 10.613], [11.496, 8.884, 5.314], [0.458, 2.164, 2.061], [8.153, 11.55, 2.862], [10.731, 1.194, 10.827], [8.848, 3.433, 3.542], [6.258, 10.44, 3.932], [11.4, 10.278, 7.524], [2.363, 11.508, 4.549], [10.895, 9.454, 0.504], [1.115, 6.164, 6.05], [9.597, 0.034, 6.673], [7.896, 2.071, 1.748], [2.53, 2.431, 3.031], [10.755, 2.173, 3.895], [4.504, 5.728, 3.246], [5.302, 11.692, 7.78], [0.472, 3.765, 0.315], [2.086, 0.405, 9.345], [11.204, 4.677, 8.214], [8.322, 9.8, 6.832], [1.873, 9.075, 1.489], [10.787, 10.72, 10.176], [3.108, 7.743, 7.532], [9.867, 5.574, 2.72], [5.741, 2.658, 2.48], [2.725, 8.633, 4.778], [2.437, 4.83, 2.819], [10.011, 4.63, 0.439], [2.76, 11.634, 11.597], [9.258, 7.976, 5.61], [6.75, 8.577, 2.559], [1.843, 9.39, 9.838], [1.854, 5.679, 0.769], [0.153, 10.629, 3.669], [10.387, 6.532, 10.962], [8.889, 2.638, 11.355], [4.579, 7.858, 2.022], [9.611, 9.209, 8.686], [4.001, 1.104, 1.693], [0.574, 6.539, 3.061], [6.043, 9.797, 6.333], [7.902, 2.844, 9.017], [8.744, 7.643, 3.305], [0.865, 2.456, 10.008], [8.809, 9.522, 1.743], [9.975, 0.077, 4.318], [0.578, 0.193, 0.841], [4.064, 10.857, 3.082], [4.152, 8.437, 11.335], [2.487, 5.141, 8.776]]}}, "structure_relaxed_by_dft": {"cubic_cell_side_angstrom": 11.754, "positions_angstrom": {"B": [[0.084, 7.665, 11.671], [10.08, 5.477, 6.015], [7.989, 2.91, 6.423], [4.028, 2.613, 5.92], [9.863, 7.298, 9.229], [3.338, 3.271, 7.264], [6.295, 3.123, 7.099], [8.677, 6.268, 6.31], [2.881, 10.489, 7.161], [0.603, 6.922, 8.939], [5.147, 4.905, 7.677], [5.321, 7.785, 6.563], [6.93, 1.581, 7.686], [6.087, 6.292, 7.046], [3.756, 6.053, 5.114], [1.646, 3.053, 7.281], [1.326, 2.286, 5.825], [6.323, 2.856, 4.672], [2.667, 3.773, 5.791], [2.75, 1.874, 5.023], [2.886, 1.576, 6.91], [9.118, 3.426, 7.756], [7.52, 4.315, 7.399], [0.183, 3.605, 6.013], [8.686, 1.661, 7.486]], "C": [[1.044, 7.678, 10.231], [3.168, 0.228, 7.71], [10.929, 6.212, 9.004], [0.946, 3.763, 8.562], [0.34, 10.279, 1.769], [1.688, 6.594, 7.771], [2.679, 9.693, 11.572], [11.468, 5.048, 6.173], [1.071, 7.55, 4.752], [0.986, 7.333, 1.333], [3.013, 9.362, 8.316], [0.645, 10.716, 9.187], [3.879, 7.502, 5.793], [3.252, 9.092, 2.854]], "N": [[3.914, 4.37, 8.108], [2.619, 5.175, 5.452], [5.469, 2.848, 5.828], [11.697, 2.467, 5.3], [7.754, 3.045, 4.933], [7.472, 5.759, 6.946], [2.637, 10.184, 5.746]], "Si": [[4.82, 9.32, 8.939], [2.652, 6.598, 10.578], [11.551, 8.881, 5.296], [0.446, 2.163, 2.034], [8.133, 11.576, 2.92], [10.708, 1.164, 10.85], [8.886, 3.469, 3.614], [6.235, 10.438, 3.943], [11.408, 10.187, 7.517], [2.336, 11.512, 4.554], [10.848, 9.439, 0.492], [1.243, 6.165, 6.017], [9.695, 0.02, 6.718], [7.86, 2.113, 1.896], [2.493, 2.466, 3.036], [10.755, 2.178, 3.852], [4.574, 5.633, 3.194], [5.278, 11.601, 7.775], [0.47, 3.759, 0.28], [2.015, 0.391, 9.33], [10.946, 4.576, 8.131], [8.315, 9.859, 6.841], [1.833, 9.065, 1.486], [10.716, 10.697, 10.187], [3.154, 7.726, 7.514], [9.882, 5.597, 2.73], [5.71, 2.792, 2.641], [2.75, 8.62, 4.751], [2.436, 4.849, 2.767], [10.007, 4.594, 0.445], [2.73, 11.642, 11.577], [9.257, 8.105, 5.526], [6.71, 8.596, 2.512], [1.794, 9.356, 9.831], [1.814, 5.689, 0.736], [0.107, 10.629, 3.665], [10.334, 6.477, 10.926], [8.871, 2.586, 11.52], [4.556, 7.84, 2.009], [9.582, 9.187, 8.682], [3.986, 1.143, 1.724], [0.584, 6.533, 3.056], [6.036, 9.792, 6.3], [7.877, 2.706, 9.177], [8.721, 7.696, 3.235], [0.786, 2.469, 9.963], [8.752, 9.58, 1.697], [9.963, 0.106, 4.355], [0.553, 0.2, 0.836], [4.052, 10.894, 3.086], [4.095, 8.415, 11.321], [2.387, 5.127, 8.752]]}}, "run_times": ["melt and quenches on learned NEPs in LAMMPS, and an anneal on PET-MAD-S 1.6, 6 runs (98 to 102 atoms): 5,712 to 9,051 s each on 4 vCPUs (AMD EPYC).", "r²SCAN+rVV10 relaxation in VASP, 6 runs (98 to 102 atoms): 928 to 3,614 s each on 16 vCPUs (AMD EPYC).", "r²SCAN response to a field in VASP, with no result, 2 runs: 95 to 6,947 s each on 16 vCPUs (AMD EPYC).", "r²SCAN+rVV10 elastic constants in VASP, 5 runs (98 to 102 atoms): 710 to 2,274 s each on 16 vCPUs (AMD EPYC, Intel Xeon).", "HSE06 levels in VASP, 4 runs (98 to 102 atoms): 91 to 124 s each on 16 vCPUs (AMD EPYC, Intel Xeon).", "r²SCAN optical spectrum in VASP, 4 runs (98 to 102 atoms): 363 to 687 s each on 16 vCPUs (AMD EPYC, Intel Xeon).", "r²SCAN response to a field in VASP, 2 runs (98 to 102 atoms): 2,573 to 2,962 s each on 16 vCPUs (AMD EPYC, Intel Xeon).", "a step, with no result, 2 runs: 12,950 to 13,525 s each on 16 vCPUs (AMD EPYC, Intel Xeon).", "r²SCAN+rVV10 force constants in VASP, 2 runs (98 to 102 atoms): 719 to 914 s each on 16 vCPUs (AMD EPYC).", "r²SCAN+rVV10 elastic constants in VASP, with no result: 510 s on 16 vCPUs (AMD EPYC)."]}